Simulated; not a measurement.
{"formula": "Zn3(BO3)2", "space_group": "P-1", "property": "elastic stiffness", "method": {"name": "r²SCAN, from the stresses under strains of about 1% with the atoms relaxed, at 0 K", "program": "dft", "known_error": "In our tests of r²SCAN on semiconductors and insulators without moments, the bulk modulus was typically 6% from the measured one (167 crystals), and the shear modulus 4%, mostly too high (57)."}, "notes": ["The constants are the independent ones, in Voigt's notation, with x along a and y in the plane of a and b.", "The first three moduli are a polycrystal's, as Hill's means of Reuss's and Voigt's bounds, and they give the sound speeds and the Debye temperature. The hydrostatic bulk modulus is a single crystal's, in the limit of zero pressure. The minimum conductivity is Cahill's estimate of what vibrations alone would carry in the same solid fully disordered, at high temperature, and isn't the crystal's.", "An elastically stable crystal can still have unstable vibrations.", "The remaining notes are on the crystal's structure and ground state.", "The gap in r²SCAN is typically 20 to 30% too narrow, by our tests."], "caution": "Some of these results are doubtful; see the notes after them.", "values": {"bulk_modulus_GPa": 84.4, "shear_modulus_GPa": 32.5, "young_modulus_GPa": 86.4, "poisson_ratio": 0.33, "elastically_stable": true, "elastic_constants_GPa": {"C11": 90.1, "C12": 74.1, "C13": 65.0, "C22": 159, "C23": 96.9, "C33": 210, "C44": 48.4, "C55": 27.7, "C66": 41.5, "C14": -1.0, "C15": -11.7, "C16": -20.4, "C24": -7.0, "C25": -3.6, "C26": -44.8, "C34": -14.8, "C35": -12.3, "C36": -13.7, "C45": -14.6, "C46": -2.1, "C56": 0.2}, "density_g_per_cm3": 4.19, "hydrostatic_bulk_modulus_GPa": 65.3, "bulk_modulus_bounds_GPa": [65.3, 103], "shear_modulus_bounds_GPa": [26.7, 38.4], "universal_anisotropy_index": 2.8, "bulk_over_shear_modulus": 2.59, "young_moduli_along_x_y_z_GPa": [50.0, 63.7, 131], "linear_compressibilities_along_x_y_z_per_TPa": [10.3, 3.91, 1.1], "longitudinal_sound_speed_km_per_s": 5.52, "transverse_sound_speed_km_per_s": 2.78, "mean_sound_speed_km_per_s": 3.12, "debye_temperature_K": 414, "minimum_lattice_thermal_conductivity_W_per_m_K": 1.2}, "structure": {"cell": {"a": 6.292, "b": 8.234, "c": 10.016, "alpha": 90.16, "beta": 90.25, "gamma": 73.27}, "sites": [["Zn", "2i", 0.0151, 0.2885, 0.4186], ["Zn", "2i", 0.1083, 0.0665, 0.1566], ["Zn", "2i", 0.2227, 0.1054, 0.6767], ["Zn", "2i", 0.2498, 0.4006, 0.076], ["Zn", "2i", 0.4389, 0.7171, 0.1782], ["Zn", "2i", 0.4806, 0.7221, 0.6605], ["B", "2i", 0.1572, 0.577, 0.326], ["B", "2i", 0.1829, 0.5867, 0.8247], ["B", "2i", 0.3391, 0.9006, 0.9164], ["B", "2i", 0.3354, 0.9324, 0.4131], ["O", "2i", 0.0031, 0.3081, 0.1156], ["O", "2i", 0.0257, 0.7162, 0.3915], ["O", "2i", 0.1691, 0.0088, 0.8442], ["O", "2i", 0.1813, 0.0631, 0.3497], ["O", "2i", 0.2199, 0.5932, 0.1966], ["O", "2i", 0.2288, 0.4225, 0.3894], ["O", "2i", 0.2401, 0.6161, 0.6965], ["O", "2i", 0.3053, 0.4478, 0.8945], ["O", "2i", 0.3296, 0.9042, 0.0535], ["O", "2i", 0.3273, 0.9138, 0.5495], ["O", "2i", 0.4903, 0.2136, 0.1488], ["O", "2i", 0.498, 0.1787, 0.6597]], "relaxed_in": "r²SCAN", "starting_structure": "a calculated one from the Materials Project"}, "ground_state": {"method": "r²SCAN", "program": "dft", "energy_above_hull_meV_per_atom": 25, "magnetic_order": "none"}, "notes_on_the_results": {"notes": ["The crystal is so anisotropic that its polycrystal's moduli are only a rough guide."]}, "run_times": {"this_property": ["r²SCAN relaxation in a fixed cell for the elastic constants, 8 runs (44 atoms, 48 k-points): from 18 s (2 steps) to 61 s (5 steps) on 16 vCPUs, summing to 5.5 min.", "r²SCAN relaxation in a fixed cell for the elastic constants, 5 runs (44 atoms, 48 k-points, 5 steps): 4 to 5 s each on one H100 GPU, summing to 22 s.", "Together these used 87 vCPU-minutes and 22 s of an H100."]}}